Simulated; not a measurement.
{"title": "Co-reactant's ligand exchange, on hydroxylated α-Al₂O₃(0001), with 15.3 bridging OH per nm²: first AlCl₃ monomer binds at O–H and loses Cl as HCl; and in this step H₂O replaces the grafted group's Cl with OH, releasing HCl", "sort": "co-reactant's ligand exchange", "process": "Steps of this sort occur in a co-reactant's half-cycle of atomic layer deposition. These molecules and this surface are one of many combinations that were calculated for comparison, and need not be a working process.", "equation": "O–AlCl₂* + H₂O → O–AlCl(OH)* + HCl", "notation": "A star marks what is bound to the surface. The atoms before a grafted atom count the surface's hydrogens that its ligands have taken, and it may be bonded to more.", "surface": "hydroxylated α-Al₂O₃(0001), with 15.3 bridging OH per nm², carrying the product of O–H* + AlCl₃ → O–AlCl₂* + HCl. Its Al atom is bonded to one O and two OH of the face's own", "molecules": ["AlCl₃, aluminium trichloride", "H₂O, water", "HCl, hydrogen chloride"], "series": [{"series": "on several surfaces: first AlCl₃ monomer binds at X–H and loses Cl as HCl; and in this step H₂O replaces the grafted group's Cl with OH, releasing HCl", "what_changes": "the surface", "here": "hydroxylated α-Al₂O₃(0001), with 15.3 bridging OH per nm²"}, {"series": "on hydroxylated α-Al₂O₃(0001), with 15.3 bridging OH per nm²: first MCl₃ binds at O–H and loses Cl as HCl; and in this step H₂O replaces the grafted group's Cl with OH, releasing HCl", "what_changes": "the central atom M", "here": "Al"}, {"series": "on hydroxylated α-Al₂O₃(0001), with 15.3 bridging OH per nm²: first AlL₃ binds at O–H and loses L as HL; and in this step H₂O replaces the grafted group's L with OH, releasing HL", "what_changes": "the ligand L", "here": "Cl"}, {"series": "on hydroxylated α-Al₂O₃(0001), with 15.3 bridging OH per nm²: H₂O replaces one Cl of grafted AlCl₃ monomer", "what_changes": "the number of ligands lost to the surface before", "here": 1}], "method": {"slab": "The slab was cut from the bulk crystal, with 4 Al–O₃–Al layers, of which the lowest is held. Each outer Al was replaced by three H. Its back is bare and relaxed. The cell has r²SCAN+rVV10's own lattice constants. For this record DFT relaxed all but the 35 held atoms of the slab's 156 (Al₅₀H₂₀O₈₄Cl₂), in a periodic cell of 12.58 by 12.58 Å at 120° (1.37 nm²) that is 22.5 Å high.", "dft": "Plane-wave PAW DFT in our DFT code, with a cutoff of 540 eV (around which the plane waves fade out), the Γ point alone, Gaussian smearing of 0.01 eV and a dipole correction. Each gas is one molecule in a box, at the same cutoff. Structures were converged on r²SCAN+rVV10's own forces, to 0.03 eV/Å unless a doubt says otherwise, by our optimiser, in which a learned potential only chooses the next point. Each energy is then a single point with a search for lower electronic states, magnetic ones included. The values in HSE06-D3(BJ), rev-vdW-DF2, RPBE and ωB97M-V are such single points on r²SCAN+rVV10's structures, and not those methods' own minima or saddles. RPBE has no dispersion term, so can put a state that dispersion binds, as it does a large adsorbed molecule, far too high.", "search": "Paths were searched with the potential PET-MAD (PET-MAD-S 1.6, learned from r²SCAN without spin), with D3(BJ) added. From 8 choices of reacting atoms it relaxed 206 poses with the bonds half made, tried to climb from 35 of them to saddles, and drove the bonds from 20 other starts, and found 15 paths, repeats included. The choices were of these sorts: at the grafted Al, with the molecule's hydrogen going straight to the Cl; at the grafted Al, with the molecule's proton passed on by an OH bonded to two Al; at the grafted Al, with the molecule's proton passed on by an OH bonded to three Al. A second learned potential made 155 further searches for saddles and relaxed 200 poses of the adsorbed gas. The path that is given began as the second potential's proposal. 8 of the lowest paths were then tried in DFT. The record gives one that runs downhill from the gas if there is one, and otherwise the lowest, preferring those without side reactions. Each saddle has a negative curvature in DFT, and was followed down on both sides. A lower path, or another reaction altogether, may exist. Any barrier between the gas and the path's start wasn't searched for in DFT.", "zero_point_terms": "They are harmonic, from the vibrations of 11 atoms at and around the reacting bonds, with all the others held. Each is for r²SCAN+rVV10's own states, and needn't suit a method whose value is between others.", "warnings": "The optimiser's points go through the program's interface for dynamics, which can warn of a trajectory's energy whenever the search jumps to an unrelated structure. A real change of electronic state at a given structure shows against its single point, and is then listed as a doubt."}, "known_errors": ["This sort of step missed our check against measurements. Against 4 measured apparent activation energies, of silanes with silica's OH and of water with Al–CH₃, with zero-point terms added, r²SCAN+rVV10 was off by 0.27 eV on average (31% of their mean size), and too low in 2. On the same structures the error was 0.26 eV (30%) in HSE06-D3(BJ), 0.28 eV (33%) in rev-vdW-DF2, 0.48 eV (56%) in RPBE. Of 5 differences over 0.3 eV between those cases, r²SCAN+rVV10 had the right sign in 3, and was off by 0.45 eV (55%) on average. One reference was measured in supercritical CO₂, and one is our slope through two measured rates. No barrier of a metal precursor, or on a nitride, was checked. As a rough test of energies, one molecule's ligand exchanges in r²SCAN+rVV10 released this share of a whole cycle's measured heat, which includes the film's condensation: 72% for Al₂O₃.", "In 97 random steps of this kind, searched with one potential, a second search with twice the tries found a path more than 0.1 eV lower, or one with no barrier, in 16, where barriers averaged 0.9 eV. Three slower ones hadn't ended, and neither search can find a mechanism that wasn't among its routes.", "On our structures, mostly of non-metals, VASP's single points repeated 133 of r²SCAN+rVV10's barriers to 0.008 eV on average (1% of their mean size), and 159 reaction energies to 0.012 eV (1%). A finer k-mesh moved such values by under 0.01 eV on average (under 1%), and by 0.17 eV at most.", "Energies are electronic ones, extrapolated to no smearing, with no zero-point, thermal or entropy terms and no spin–orbit coupling. They hold for this slab and coverage, and the slab's size wasn't varied for this case."], "doubts": ["Some of these results are doubtful; see the notes after them."], "reacting_bonds": {"site_and_mechanism": "at the grafted Al, with the molecule's hydrogen going straight to the Cl", "bonds_to_form": ["H158–Cl156", "Al154–O157"], "bonds_to_break": ["O157–H158"], "bonds_free_to_break_or_stay": ["Al154–Cl156"]}, "outcome": "One saddle was found on the path. After that the atoms had to be dragged into the product's bonding, and fell out of it when they were let go, so the path's end is no minimum. The path's end lies 0.57 eV above the saddle, so the whole step needs more than its barrier. The path's largest rise is from the adsorbed complex to the products apart.", "values": [{"quantity": "barrier, for a part of the step", "definition": "The energy of the saddle less that of the adsorbed complex. The path itself starts 0.25 eV above the latter, and no barrier between those two was calculated.", "eV": {"r²SCAN+rVV10": 0.35, "HSE06-D3(BJ)": 0.33, "rev-vdW-DF2": 0.32, "RPBE": 0.19, "ωB97M-V": 0.39}, "agreement": "The slab's 4 methods with dispersion span 0.07 eV, or 20% of r²SCAN+rVV10's value.", "zero_point_term_to_add_eV": {"r²SCAN+rVV10": -0.04}}, {"quantity": "saddle's energy from the gas, for a part of the step", "definition": "The energy of the saddle less that of the reactants apart. It's negative where the saddle lies below the gas's level.", "eV": {"r²SCAN+rVV10": -0.43, "HSE06-D3(BJ)": -0.33, "rev-vdW-DF2": -0.35, "RPBE": 0.04, "ωB97M-V": -0.34}, "agreement": "The slab's 4 methods with dispersion agree on the sign, and span 0.10 eV, or 23% of r²SCAN+rVV10's value. RPBE, without dispersion, has the opposite sign to r²SCAN+rVV10.", "zero_point_term_to_add_eV": {"r²SCAN+rVV10": 0.08}}, {"quantity": "largest rise", "definition": "Each method's own largest rise from one state to a later one, between the reactants and the products, among the states that it calculated. In r²SCAN+rVV10 it's from the adsorbed complex to the products apart.", "eV": {"r²SCAN+rVV10": 1.0, "HSE06-D3(BJ)": 0.99, "rev-vdW-DF2": 0.88, "RPBE": 0.36, "ωB97M-V": 0.95}, "agreement": "The slab's 4 methods with dispersion span 0.12 eV, or 12% of r²SCAN+rVV10's value.", "zero_point_term_to_add_eV": {"r²SCAN+rVV10": -0.16}}, {"quantity": "adsorption energy", "definition": "The energy of the adsorbed complex less that of the reactants apart. It's negative where the gas binds, before it reacts. Only places near the reacting sites were searched.", "eV": {"r²SCAN+rVV10": -0.79, "HSE06-D3(BJ)": -0.67, "rev-vdW-DF2": -0.67, "RPBE": -0.15, "ωB97M-V": -0.73}, "agreement": "The slab's 4 methods with dispersion agree on the sign, and span 0.12 eV, or 15% of r²SCAN+rVV10's value. RPBE, without dispersion, has the same sign as r²SCAN+rVV10.", "zero_point_term_to_add_eV": {"r²SCAN+rVV10": 0.13}}, {"quantity": "reaction energy", "definition": "The energy of the products apart less that of the reactants apart. It's negative where the step releases energy. The surface after was relaxed from this path's end, and may not be in its lowest form.", "eV": {"r²SCAN+rVV10": 0.21, "HSE06-D3(BJ)": 0.32, "rev-vdW-DF2": 0.21, "RPBE": 0.21, "ωB97M-V": 0.23}, "agreement": "The slab's 4 methods with dispersion agree on the sign, and span 0.11 eV, or 52% of r²SCAN+rVV10's value. RPBE, without dispersion, has the same sign as r²SCAN+rVV10.", "zero_point_term_to_add_eV": {"r²SCAN+rVV10": -0.04}}], "notes": ["Where two minima follow each other on the path, the saddle between them wasn't located. They can differ in conformation or in bonding.", "A separate search over sites and conformers found no product of this equation alone that lies more than 0.05 eV below this path's.", "No rate is given, since the barrier or the vibrations that were calculated don't support one."], "states": {"about": "All of these are r²SCAN+rVV10's, unless a key names another method. An atom's number is its place in the cell, and a bonded neighbour is any atom within about 1.3 times the sum of the covalent radii, which at a saddle can be a mere contact. Energies count from the surface before the step, with any arriving gas far away. An imaginary wavenumber is from DFT's curvature along a direction that the optimiser's model gave, so its size is a lower limit. Stiff vibrations are the harmonic ones above 1300 cm⁻¹, of the atoms around the reacting bonds alone. A slab's gap and edges are those of the whole thin slab at its k-points, surface states and underside included, so they aren't the material's own. Where a molecule has no bound empty level, its LUMO is a state of its box. The dipole is the whole cell's, and is positive where its positive end is on top.", "in_order": [{"state": "the surface before the step", "is": "a minimum", "lengths_Å": {"Al154–Cl156": 2.26}, "stiff_vibrations_per_cm": [3593, 3658], "bonded_neighbours_Å": {"Al154": "O128 1.73, O116 1.92, O124 1.97, Cl156 2.26, Cl155 2.29", "Cl156": "Al154 2.26"}, "bader_charges_e": {"Al154": 2.55, "Cl156": -0.83}, "gap_eV": {"r²SCAN+rVV10": 5.34, "HSE06-D3(BJ)": 6.0}, "band_edges_from_the_vacuum_eV": {"r²SCAN+rVV10": {"highest_filled": -6.87, "lowest_empty": -1.53}, "HSE06-D3(BJ)": {"highest_filled": -7.49, "lowest_empty": -1.49}}, "dipole_e_Å": -0.23}, {"state": "the arriving gas", "is": "a molecule of H₂O", "lengths_Å": {"O157–H158": 0.96}, "stiff_vibrations_per_cm": [1642, 3811, 3913], "bonded_neighbours_Å": {"O157": "H158 0.96, H159 0.96", "H158": "O157 0.96"}, "bader_charges_e": {"O157": -1.13, "H158": 0.57}, "homo_lumo_gap_eV": {"r²SCAN+rVV10": 7.22, "HSE06-D3(BJ)": 7.97}}, {"state": "the adsorbed complex", "is": "a minimum off the path, the lowest that was found with the gas whole, which may lie at another site", "energy_eV": -0.79, "lengths_Å": {"O157–H158": 1.0, "O157–Al154": 2.06, "H158–O131": 1.65}, "stiff_vibrations_per_cm": [1579, 3098, 3601, 3709, 3788], "bonded_neighbours_Å": {"O131": "H153 0.98, Al112 1.84, Al103 1.97", "Al154": "O128 1.77, O124 1.98, O116 2.02, O157 2.06, Cl156 2.30, Cl155 2.34", "O157": "H159 0.96, H158 1.00, Al154 2.06", "H158": "O157 1.00"}, "bader_charges_e": {"O131": -1.49, "Al154": 2.57, "O157": -1.3, "H158": 0.64, "sum over the atoms from the gas": -0.05}, "gap_eV": {"r²SCAN+rVV10": 5.13, "HSE06-D3(BJ)": 5.87}, "dipole_e_Å": -0.12}, {"state": "the path's start", "is": "a minimum", "energy_eV": -0.53, "lengths_Å": {"H158–Cl156": 2.18, "Al154–O157": 2.13, "O157–H158": 0.98, "Al154–Cl156": 2.4}}, {"state": "the saddle", "is": "a saddle", "energy_eV": -0.43, "lengths_Å": {"H158–Cl156": 1.87, "Al154–O157": 1.98, "O157–H158": 1.03, "Al154–Cl156": 3.02}, "angles_deg": {"O157–H158–Cl156": 151, "Al154–Cl156–H158": 50, "H158–O157–Al154": 94, "Cl156–Al154–O157": 65}, "imaginary_wavenumber_per_cm": 63, "stiff_vibrations_per_cm": [1612, 2678, 3624, 3708, 3756], "bonded_neighbours_Å": {"Al154": "O128 1.73, O116 1.88, O124 1.93, O157 1.98, Cl155 2.34", "Cl156": "none", "O157": "H159 0.97, H158 1.03, Al154 1.98", "H158": "O157 1.03"}, "bader_charges_e": {"Al154": 2.57, "Cl156": -0.77, "O157": -1.32, "H158": 0.61}, "gap_eV": {"r²SCAN+rVV10": 5.22, "HSE06-D3(BJ)": 5.87}, "dipole_e_Å": -0.17}, {"state": "intermediate 1", "is": "a minimum", "energy_eV": -0.71, "lengths_Å": {"H158–Cl156": 1.84, "Al154–O157": 1.92, "O157–H158": 1.04, "Al154–Cl156": 4.35}}, {"state": "the path's end", "is": "no minimum, but the point to which the atoms were dragged", "energy_eV": 0.14, "lengths_Å": {"H158–Cl156": 1.28, "Al154–O157": 1.78, "O157–H158": 3.13, "Al154–Cl156": 5.63}}, {"state": "the surface after the step", "is": "a minimum", "lengths_Å": {"Al154–O157": 1.78}, "stiff_vibrations_per_cm": [3622, 3652, 3881], "bonded_neighbours_Å": {"Al154": "O128 1.73, O157 1.78, O116 1.91, O124 1.99, Cl155 2.33", "O157": "H159 0.96, Al154 1.78"}, "bader_charges_e": {"Al154": 2.57, "O157": -1.42}, "gap_eV": {"r²SCAN+rVV10": 5.4, "HSE06-D3(BJ)": 6.2}, "band_edges_from_the_vacuum_eV": {"r²SCAN+rVV10": {"highest_filled": -6.53, "lowest_empty": -1.14}, "HSE06-D3(BJ)": {"highest_filled": -7.32, "lowest_empty": -1.12}}, "dipole_e_Å": 0.09}, {"state": "the leaving gas", "is": "a molecule of HCl", "lengths_Å": {"H158–Cl156": 1.28}, "stiff_vibrations_per_cm": [2973], "bonded_neighbours_Å": {"Cl156": "H158 1.28", "H158": "Cl156 1.28"}, "bader_charges_e": {"Cl156": -0.29, "H158": 0.29}, "homo_lumo_gap_eV": {"r²SCAN+rVV10": 7.78, "HSE06-D3(BJ)": 8.29}}]}, "structures": {"about": "Positions in Å of the reacting groups and the atoms that hold them, with the vacuum along +z. The slab is periodic in its plane, so two bonded atoms may be printed a cell apart. The minima and saddles are r²SCAN+rVV10's.", "the path's start": "O116 5.99 5.20 12.76; O124 4.16 7.29 12.74; O128 3.23 4.70 12.60; Al154 4.31 5.59 13.67; Cl155 4.99 3.92 15.21; Cl156 2.63 6.28 15.25; O157 5.42 6.78 15.03; H158 4.68 6.88 15.67; H159 6.00 6.14 15.46", "the saddle": "O116 6.02 5.21 12.79; O124 4.15 7.27 12.73; O128 3.23 4.70 12.60; Al154 4.36 5.56 13.59; Cl155 4.82 3.92 15.19; Cl156 2.07 6.31 15.41; O157 4.84 6.75 15.10; H158 3.88 6.79 15.48; H159 5.32 6.21 15.74", "the surface after the step": "O116 6.00 5.23 12.77; O124 4.23 7.31 12.63; O128 3.20 4.66 12.59; Al154 4.30 5.56 13.58; Cl155 5.02 4.07 15.23; O157 3.46 6.55 14.79; H159 3.47 6.19 15.68"}, "notes_on_the_results": {"doubts": ["Another proposed path, which might be lower, came to nothing in DFT. The path has a hump, at which no saddle was found."]}, "run_times": ["search for the lowest product with the learned potential PET-MAD and D3(BJ), 2 runs (158 to 159 atoms): 447 to 812 s each on 16 vCPUs (AMD EPYC).", "first guesses at the step's saddles with the learned potential PET-MAD and D3(BJ), 2 runs (158 to 159 atoms): 591 to 659 s each on 16 vCPUs (AMD EPYC).", "relaxations with a learned potential, and not DFT, 3 runs (156 to 159 atoms): 20 to 43 s each on one shared H100.", "checks of the proposed structures with the learned potential PET-MAD and D3(BJ), 3 runs (158 to 159 atoms): 36 to 1,044 s each on 8 vCPUs (AMD EPYC, Intel Xeon).", "r²SCAN+rVV10 relaxation in our DFT code, with the learned potential PET-MAD choosing the steps, 15 runs (154 to 159 atoms): 35 to 146 s each on 16 vCPUs (AMD EPYC).", "r²SCAN+rVV10 single point in our DFT code, with a search for lower electronic states, 19 runs (154 to 159 atoms): 39 to 76 s each on 16 vCPUs (AMD EPYC).", "r²SCAN+rVV10 relaxation of a molecule in our DFT code, with the learned potential PET-MAD choosing the steps, 3 runs (2 to 4 atoms): 12 to 20 s each on 8 vCPUs (AMD EPYC, Intel Xeon).", "r²SCAN+rVV10 single point of a molecule in our DFT code, with a search for lower electronic states, 3 runs (2 to 4 atoms): 15 to 18 s each on 8 vCPUs (AMD EPYC).", "search for the step's paths with the learned potential PET-MAD and D3(BJ) (159 atoms): 6,905 s on 16 vCPUs (AMD EPYC).", "searches for saddles and their ends with a learned potential, and not DFT, 3 runs (159 atoms): 22 to 416 s each on one shared H100.", "turning groups about their bonds, with no energies: 3 s on 4 vCPUs (AMD EPYC).", "r²SCAN+rVV10 search for saddles and their ends in our DFT code, with the learned potential PET-MAD choosing the steps (159 atoms): 4,401 s on 16 vCPUs (AMD EPYC).", "rev-vdW-DF2 single point of a molecule in our DFT code, with a search for lower electronic states, 2 runs (2 to 3 atoms): 11 to 22 s each on 8 vCPUs (AMD EPYC).", "RPBE single point of a molecule in our DFT code, with a search for lower electronic states, 2 runs (2 to 3 atoms): 6 to 10 s each on 8 vCPUs (AMD EPYC).", "HSE06-D3(BJ) single point of a molecule in our DFT code, with a search for lower electronic states, 2 runs (2 to 3 atoms): 12 to 16 s each on 8 vCPUs (AMD EPYC).", "ωB97M-V single point of a molecule in our DFT code, with a search for lower electronic states, 2 runs (2 to 3 atoms): 34 to 46 s each on 8 vCPUs (AMD EPYC).", "rev-vdW-DF2 single point in our DFT code, with a search for lower electronic states (156 atoms): 51 s on 16 vCPUs (AMD EPYC).", "RPBE single point in our DFT code, with a search for lower electronic states (156 atoms): 36 s on 16 vCPUs (AMD EPYC).", "HSE06-D3(BJ) single point in our DFT code, with a search for lower electronic states (156 atoms): 18 s on one H200.", "ωB97M-V single point in our DFT code, with a search for lower electronic states (156 atoms): 30 s on one H200.", "rev-vdW-DF2 single points on 3 structures in our DFT code, with a search for lower electronic states (159 atoms): 162 s on 16 vCPUs (AMD EPYC).", "RPBE single points on 3 structures in our DFT code, with a search for lower electronic states (159 atoms): 93 s on 16 vCPUs (AMD EPYC).", "HSE06-D3(BJ) single points on 3 structures in our DFT code, with a search for lower electronic states (159 atoms): 41 s on one H200.", "ωB97M-V single points on 3 structures in our DFT code, with a search for lower electronic states (159 atoms): 81 s on one H200.", "r²SCAN+rVV10 force constants by finite differences in our DFT code, 4 runs (156 to 159 atoms): 386 to 812 s each on 16 vCPUs (AMD EPYC, Intel Xeon).", "r²SCAN+rVV10 force constants by finite differences in our DFT code, 2 runs (2 to 3 atoms): 34 to 35 s each on 8 vCPUs (AMD EPYC)."]}